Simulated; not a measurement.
{"formula": "BiCuF6", "space_group": "R-3", "property": "surface energy and band edges", "of": {"face": "(1 0 -1 4)", "termination": "F, with F at 0.26 Å and BiCuF2 at 1.15 Å beneath it as cut"}, "method": {"name": "r²SCAN on a slab", "program": "dft"}, "notes": ["The cut breaks 4.9 Bi–F (2.25 Å) and 4.9 Cu–F (1.89 Å) bonds per nm², for the two new faces together.", "The slab is bare and stoichiometric. A learned potential (PET-OMat) chose its cut and starting positions, from which r²SCAN relaxed it.", "The values leave out spin–orbit coupling.", "The remaining notes are on the crystal's structure and ground state.", "r²SCAN can choose the wrong magnetic order, or give one to a crystal that really has none."], "caution": "Some of these results are doubtful; see the notes after them.", "structure": {"cell": {"a": 5.244, "c": 14.45}, "sites": [["Bi", "3a", 0, 0, 0], ["Cu", "3b", 0, 0, 0.5], ["F", "18f", 0.0365, 0.3773, 0.2432]], "relaxed_in": "r²SCAN", "starting_structure": "a calculated one, made by putting other elements into a structure from the Materials Project or the Crystallography Open Database and relaxing it with the learned potential PET-OMat", "slab": {"atoms": 64, "thickness_A": 11.3, "surface_cell": {"a": 9.36, "b": 9.32, "gamma": 68.4}}}, "values": {"surface_energy_J_per_m2": null, "ionisation_energy_eV": null, "electron_affinity_eV": null}, "ground_state": {"method": "r²SCAN", "program": "dft", "energy_above_hull_meV_per_atom": 31, "magnetic_order": "antiferromagnetic"}, "notes_on_the_results": {"notes": ["More than 3.5 Å below the face, neighbouring atoms move 0.9 Å against each other as the slab relaxes, so it may no longer be a piece of this crystal. So its figures are unreliable, and none is given as a value.", "The remaining notes are on the crystal's structure and ground state.", "In its magnetic order, a distortion strains the crystal by up to 0.3%, which is averaged out in the structure that is given.", "Without a U, the gap in r²SCAN of a compound with moments on an open d shell can be several times too narrow."], "on_the_method": {"known_error": "None applies, since it gives no value."}}, "run_times": {"this_property": ["The learned potential PET-OMat, first guess at the structure, which DFT may not use (16 atoms): 9 s on 4 vCPUs (AMD EPYC).", "The learned potential PET-OMat, screening and relaxations of candidate slabs, 5 runs: from 2.0 min (at most 96 atoms, 1 face) to 16 min (at most 96 atoms, 11 faces) on 16 vCPUs (AMD EPYC), summing to 29 min.", "r²SCAN relaxation in a fixed cell, 4 runs (spin-polarised, cell with vacuum): from 49 s (48 atoms, 12 k-points, 6 steps) to 5.0 min (64 atoms, 9 k-points, 18 steps) on 16 vCPUs (AMD EPYC), summing to 11 min.", "r²SCAN single point, 9 runs (spin-polarised): from 15 s (16 atoms, 144 k-points) to 2.2 min (80 atoms, 15 k-points, cell with vacuum) on 16 vCPUs (AMD EPYC), summing to 8.6 min.", "r²SCAN single point with band energies, 2 runs (spin-polarised): 10 s (16 atoms, 90 k-points, bands at 1 k-point) and 93 s (80 atoms, 15 k-points, bands at 22 k-points, cell with vacuum) on 16 vCPUs (AMD EPYC).", "r²SCAN single point with band energies (16 atoms, 32 k-points, bands at 1 k-point, spin-polarised): 17 s on 4 vCPUs (AMD EPYC).", "HSE06 single point with band energies (16 atoms, 32 k-points, bands at 2 k-points, spin-polarised): 43 s on 16 vCPUs (AMD EPYC).", "HSE06 single point (48 atoms, 6 k-points, spin-polarised, cell with vacuum): 2.8 min on 16 vCPUs (AMD EPYC).", "Together these used 14 vCPU-hours.", "These runs were for 4 cuts of its faces together."]}}